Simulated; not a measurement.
{"formula": "C4H11NO6P2", "space_group": "P-1", "property": "band gap", "method": {"name": "HSE06, without phonons or spin–orbit coupling, but for the values that name the coupling", "program": "dft", "known_error": "In our tests on crystals of molecules or rare-gas atoms, HSE06's gap was 2 to 4.6 eV narrower than our G₀W₀'s and 3.8 narrower than one measured band gap, though 0.3 above one edge of absorption."}, "notes": ["Coordinates of k are in the reciprocal axes of the conventional cell."], "structure": {"cell": {"a": 6.648, "b": 7.637, "c": 8.493, "alpha": 78.93, "beta": 86.07, "gamma": 72.78}, "sites": [["C", "2i", 0.0846, 0.0957, 0.2417], ["C", "2i", 0.2482, 0.3319, 0.2742], ["C", "2i", 0.2782, 0.0739, 0.1335], ["C", "2i", 0.4108, 0.168, 0.2092], ["H", "2i", 0.0529, 0.9208, 0.8095], ["H", "2i", 0.0469, 0.6231, 0.8362], ["H", "2i", 0.0567, 0.6723, 0.6384], ["H", "2i", 0.0862, 0.2505, 0.6778], ["H", "2i", 0.1186, 0.0058, 0.3588], ["H", "2i", 0.2324, 0.1458, 0.0115], ["H", "2i", 0.3599, 0.9277, 0.133], ["H", "2i", 0.3722, 0.6626, 0.4976], ["H", "2i", 0.4321, 0.4512, 0.8781], ["H", "2i", 0.5028, 0.0701, 0.3071], ["H", "2i", 0.479, 0.7816, 0.8755], ["P", "2i", 0.233, 0.5598, 0.1469], ["P", "2i", 0.3028, 0.3364, 0.4833], ["O", "2i", 0.0398, 0.7033, 0.19], ["O", "2i", 0.1921, 0.2014, 0.5856], ["O", "2i", 0.2326, 0.5314, 0.5171], ["O", "2i", 0.24, 0.5319, 0.9744], ["O", "2i", 0.4386, 0.6005, 0.1895], ["O", "2i", 0.4552, 0.7547, 0.4982], ["N", "2i", 0.0386, 0.2937, 0.2641]], "relaxed_in": "r²SCAN+rVV10", "starting_structure": "a measured one from the Crystallography Open Database"}, "values": {"band_gap_eV": 7.56, "gap_type": "indirect", "valence_top_at": "zone-boundary point k = (0.5, 0, 0)", "conduction_bottom_at": "Γ", "least_direct_gap_eV": 7.65, "least_direct_gap_at": "Γ", "band_gap_with_spin_orbit_eV": 7.56}, "ground_state": {"method": "r²SCAN+rVV10", "program": "dft", "energy_above_hull_meV_per_atom": 91, "band_gap_eV": 6.36, "magnetic_order": "none"}, "notes_on_the_results": {"notes": ["Spin–orbit coupling doesn't change the gap in r²SCAN on this structure, and so is taken not to change HSE06's."]}, "run_times": {"this_property": ["HSE06 single point with band energies (48 atoms, 12 k-points, bands at 6 k-points): 19 s on 16 vCPUs (AMD EPYC).", "r²SCAN single point, 2 runs (48 atoms): 8 s (24 k-points) and 15 s (100 k-points) on 16 vCPUs (AMD EPYC).", "r²SCAN single point with band energies, 3 runs (48 atoms, 24 k-points): from 9 s (bands at 29 k-points) to 19 s (bands at 114 k-points) on 16 vCPUs (AMD EPYC), summing to 37 s.", "r²SCAN+SOC single point with band energies (48 atoms, 24 k-points, with a search for the band edges over many further k-points): 21 s on 16 vCPUs (AMD EPYC).", "Together these used 27 vCPU-minutes.", "Of these, the runs added for a study of the band edges with spin–orbit coupling (methods run: r²SCAN, r²SCAN+SOC) used 22 vCPU-minutes.", "A calculation may also rest on runs that weren't added for it."]}}